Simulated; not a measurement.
{"formula": "KInGa2I4", "space_group": "P2/m", "property": "relaxed structure and formation energy", "method": {"name": "r²SCAN+rVV10", "program": "our DFT code"}, "notes": ["A learned potential took the relaxation's first steps, and DFT finished it. No distortion of lower symmetry was looked for, except any that an order of spins or orbitals brings, so the crystal may be unstable against one.", "The values with spin–orbit coupling rest on a further run, with no atom moved. All the others leave it out. In our tests on six compounds, our DFT code and VASP differed by 0.01 eV per atom on average in the coupling's effect on the formation energy.", "The hull is built from a list of measured and predicted phases of these elements, in the same method. Most of those were relaxed by a learned potential and then loosely by DFT, which in a few left the potential's cell as it was.", "A label such as Ga1 counts that element's sites, in the structure's order.", "The formation energy is relative to bcc K, fcc In, α-Ga and solid I₂.", "Our list of phases has no other structure of this formula, so none was compared.", "The gap of a halide in r²SCAN+rVV10 is typically 25 to 35% too narrow, by our tests."], "structure": {"cell": {"a": 8.216, "b": 4.74, "c": 8.307, "beta": 109.22}, "sites": [["K", "1a", 0, 0, 0], ["In", "1e", 0.5, 0.5, 0], ["Ga", "1f", 0, 0.5, 0.5], ["Ga", "1g", 0.5, 0, 0.5], ["I", "2m", 0.2444, 0, 0.7332], ["I", "2n", 0.2558, 0.5, 0.2671]], "relaxed_in": "r²SCAN+rVV10", "before_relaxation": {"source": "a calculated one from the Alexandria database", "space_group": "P2/m", "cell": {"a": 8.392, "b": 4.85, "c": 8.448, "beta": 109.36}, "sites": [["K", "1a", 0, 0, 0], ["In", "1e", 0.5, 0.5, 0], ["Ga", "1f", 0, 0.5, 0.5], ["Ga", "1g", 0.5, 0, 0.5], ["I", "2m", 0.2453, 0, 0.7334], ["I", "2n", 0.2568, 0.5, 0.2682]]}}, "values": {"formation_energy_eV_per_atom": -0.661, "energy_above_hull_meV_per_atom": 118, "cohesive_energy_eV_per_atom": 2.59, "band_gap_eV": 1.56, "gap_is_direct": false, "least_direct_gap_eV": 1.57, "density_g_per_cm3": 4.35, "volume_Å3_per_atom": 38.19, "magnetic_order": "none", "formation_energy_with_spin_orbit_eV_per_atom": -0.647, "band_gap_with_spin_orbit_eV": 1.5, "least_direct_gap_with_spin_orbit_eV": 1.51, "dimensions_of_bonding": 3, "is_polar": false, "nearest_neighbours_Å": {"Ga–I": 3.29, "In–I": 3.45, "K–I": 3.45}, "neighbours": {"K": "6 I at 3.45 Å [KI₆ octahedron, angles 87 to 93°]", "In": "6 I at 3.45 Å [InI₆ octahedron, angles 87 to 93°]", "Ga1": "6 I at 3.29 Å [GaI₆ octahedron]", "Ga2": "6 I at 3.29 Å [GaI₆ octahedron]", "I1": "3 Ga at 3.29 Å, 2 In at 3.45 Å and 1 K at 3.45 Å", "I2": "3 Ga at 3.29 Å, 1 In at 3.45 Å and 2 K at 3.45 Å"}, "lowest_mixture_of_other_formulas": [{"formula": "KGaI3", "space_group": "P2_1/c", "share_of_atoms": 0.625, "formation_energy_eV_per_atom": -1.038, "structure_is_from": "OQMD"}, {"formula": "InI", "space_group": "Cmcm", "share_of_atoms": 0.25, "formation_energy_eV_per_atom": -0.522, "structure_is_from": "the Materials Project"}, {"formula": "Ga", "share_of_atoms": 0.125}], "energy_above_that_mixture_meV_per_atom": 118}, "notes_on_the_results": {"notes": ["Through its 6 I, In shares edges with 2 In and 6 Ga, and corners with 6 Ga. Through its 6 I, Ga1 shares edges with 2 In and 6 Ga, and corners with 6 In. Through its 6 I, Ga2 shares edges with 4 In and 6 Ga. That count leaves out K.", "No moments survive from a start with parallel spins.", "The band gap is indirect, from Γ to the zone-boundary point k = (0.5, 0.5, −0.5). The least direct gap lies at the zone-boundary point k = (0.5, 0.5, −0.5). Here k is in the reciprocal axes of the conventional cell."], "on_the_method": {"known_error": "On compounds with a large volume per atom in our tests, it missed measured formation enthalpies by 0.06 eV per atom and volumes by 1.7% on average. Its competing phases and elements may have used any of our builds. Put on one zero, their energies agreed within 0.13 meV per atom in nine of ten, but about one magnetic run in fifty ended in another state."}}, "run_times": {"relaxation_and_ground_state": ["The learned potential PET-MAD, first guess at the structure, which DFT may not use (8 atoms): 16 s on 4 vCPUs (AMD EPYC).", "Our DFT code, r²SCAN+rVV10 single point, 2 runs (8 atoms): 11 s (24 k-points) and 20 s (32 k-points, spin-polarised) on 4 vCPUs (Intel Xeon).", "Our DFT code, r²SCAN+rVV10 relaxation (8 atoms, 32 k-points, 6 steps): 23 s on 4 vCPUs (Intel Xeon).", "Our DFT code, r²SCAN+rVV10 relaxation (8 atoms, 120 k-points, 4 steps): 10 s on 16 vCPUs (Intel Xeon).", "Our DFT code, r²SCAN+rVV10 single point with band energies (8 atoms, 32 k-points, bands at 88 k-points): 8 s on 16 vCPUs (Intel Xeon).", "Our DFT code, r²SCAN+rVV10 single point with band energies (8 atoms, 32 k-points, bands at 34 k-points): 14 s on 4 vCPUs (Intel Xeon).", "Our DFT code, r²SCAN+rVV10+SOC single point with band energies (8 atoms, 24 k-points, bands at 11 k-points): 6 s on 16 vCPUs (Intel Xeon).", "Together these used 12 vCPU-minutes."]}}